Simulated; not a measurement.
{"formula": "CuMg(SO4)2", "space_group": "P2_1/c", "property": "electric field gradients and quadrupole couplings", "method": {"name": "r²SCAN+U (U = 3 eV on Cu)", "program": "dft", "known_error": "In our tests on 74 crystals, none a known magnet or with a U, 83 quadrupole couplings lay typically 10% from the measured ones, but small ones can be far off, and in four salts with nearly degenerate d orbitals Fe's Mössbauer splittings were mostly 1.6 to 3 times too large."}, "notes": ["The gradients are for atoms at rest. Vzz is the tensor's principal value of largest size. A coupling is the size of eQVzz/h, for the isotope's tabulated quadrupole moment Q (Stone, IAEA, INDC(NDS)-0833, 2021). A site's number counts its element's sites in the structure's order.", "The gradients are those of the magnetic state, whose order, uneven filling of the orbitals or slight distortion can give a site a gradient or an asymmetry that the structure's symmetry forbids. Where it makes a site's atoms differ, the largest is given. An NQR line leaves out the hyperfine field of that order, which would split it.", "The remaining notes are on the crystal's structure and ground state.", "In our tests on ten oxides and oxychlorides of divalent Cu, the gap in r²SCAN with a U missed measured ones by 0.4 eV on average, and was from 1.0 too narrow to 0.4 too wide.", "r²SCAN+U can choose the wrong magnetic order, or give one to a crystal that really has none."], "caution": "Some of these results are doubtful; see the notes after them.", "structure": {"cell": {"a": 4.876, "b": 8.424, "c": 7.923, "beta": 121.84}, "sites": [["Cu", "2a", 0, 0, 0], ["Mg", "2d", 0.5, 0, 0.5], ["S", "4e", 0.1872, 0.1823, 0.7274], ["O", "4e", 0.1249, 0.638, 0.9444], ["O", "4e", 0.1922, 0.1382, 0.2444], ["O", "4e", 0.2393, 0.121, 0.9166], ["O", "4e", 0.4552, 0.1298, 0.7074]], "relaxed_in": "r²SCAN+U (U = 3 eV on Cu)", "starting_structure": "a calculated one from the Open Quantum Materials Database"}, "values": {"sites": {"Cu": {"Vzz_1e21_V_per_m2": -16.5, "asymmetry": 0.06, "Vzz_axis": "at 85° to its shortest bond (to O)", "isotope": "63Cu", "quadrupole_coupling_size_MHz": 87.8, "highest_NQR_line_MHz": 43.9}, "Mg": {"Vzz_1e21_V_per_m2": -1.03, "asymmetry": 0.8, "isotope": "25Mg", "quadrupole_coupling_size_MHz": 4.95, "highest_NQR_line_MHz": 1.35}, "S": {"Vzz_1e21_V_per_m2": -1.84, "asymmetry": 0.71, "isotope": "33S", "quadrupole_coupling_size_MHz": 3.08, "highest_NQR_line_MHz": 1.67}, "O1": {"Vzz_1e21_V_per_m2": 13.6, "asymmetry": 0.17, "isotope": "17O", "quadrupole_coupling_size_MHz": 8.39, "highest_NQR_line_MHz": 2.5}, "O2": {"Vzz_1e21_V_per_m2": 14.3, "asymmetry": 0.55, "isotope": "17O", "quadrupole_coupling_size_MHz": 8.87, "highest_NQR_line_MHz": 2.53}, "O3": {"Vzz_1e21_V_per_m2": 14.7, "asymmetry": 0.29, "isotope": "17O", "quadrupole_coupling_size_MHz": 9.09, "highest_NQR_line_MHz": 2.68}, "O4": {"Vzz_1e21_V_per_m2": 13.9, "asymmetry": 0.14, "isotope": "17O", "quadrupole_coupling_size_MHz": 8.63, "highest_NQR_line_MHz": 2.58}}}, "ground_state": {"method": "r²SCAN+U", "program": "dft", "energy_above_hull_meV_per_atom": 0, "magnetic_order": "antiferromagnetic"}, "notes_on_the_results": {"notes": ["Among the atoms of Cu, Vzz lies along 2 different directions.", "By Löwdin's projections, Cu's d orbitals hold 9.22 electrons, and dxy + dx²−y² − (dxz + dyz)/2 − dz² is −0.70, with z along the axis of Vzz. These counts move charge from anions to cations, so they compare only between sites with like neighbours, and to about 0.03 electron. A positive imbalance makes Vzz more positive, but uneven p orbitals, which aren't counted, often outweigh it.", "Where the asymmetry is near 1, Vzz's sign and axis say little.", "The remaining notes are on the crystal's structure and ground state.", "The electrons with a U may settle in several states, and this is the lowest that a search found in this cell."]}, "run_times": {"this_property": ["r²SCAN+U single point with electric field gradients (24 atoms, 144 k-points, spin-polarised): 43 s on 16 vCPUs (AMD EPYC).", "r²SCAN+U single point (24 atoms, 144 k-points, spin-polarised): 55 s on 16 vCPUs (AMD EPYC).", "Together these used 26 vCPU-minutes."]}}